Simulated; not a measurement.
{"formula": "La3Te4", "space_group": "I-43d", "property": "relaxed structure and ground state", "method": {"name": "r²SCAN", "program": "ABINIT 10.8.3", "in_general": "The crystal is relaxed with density functional theory in ABINIT, a plane-wave PAW code, using r²SCAN, a meta-GGA functional, with spin. DFT starts from a learned potential's guess (PET-MAD or PET-OMat) where that lies near the starting structure, and from the starting structure too where the guess goes far. A few collinear magnetic orders are tried wherever a moment survives, and the relaxation keeps the starting symmetry unless such an order lowers it. All this is at 0 K, for perfectly ordered crystals, without zero-point energy, spin–orbit coupling, a Hubbard U or long-range dispersion forces. ABINIT's PAW files are the JTH set, which was made with PBE."}, "values": {"volume_Å3_per_atom": 32.81, "density_g_per_cm3": 6.7, "formation_energy_eV_per_atom": -1.85, "band_gap_eV": 0.0, "magnetic_order": "none"}, "structure": {"cell": {"a": 9.722}, "sites": [["La", "12a", 0.375, 0, 0.25], ["Te", "16c", 0.0746, 0.0746, 0.0746]], "relaxed_in": "r²SCAN", "starting_structure": "a measured one from the Crystallography Open Database", "before_relaxation": {"space_group": "I-43d", "cell": {"a": 9.619}, "sites": [["La", "12a", 0.375, 0, 0.25], ["Te", "16c", 0.083, 0.083, 0.083]]}}, "measured": ["Measured at an unlisted temperature: a = 9.619 Å (Inorganic Materials (USSR) 1, 943, 1965; COD 1537887). The relaxed volume is 3.2% larger. In the measured cell, the relaxed fractional coordinates put every atom within 0.14 Å of its measured place."], "notes_on_the_results": {"notes": ["Relaxed La₃Te₄: space group I-43d, 14 atoms in the primitive cell, 32.81 Å³ per atom, 6.70 g/cm³", "Neighbours: La has 8 Te (4 at 3.28 and 4 at 3.46 Å). Te has 6 La (3 at 3.28 and 3 at 3.46 Å).", "DFT ends in this structure both from the starting structure and from a learned potential's guess.", "Formation energy: −1.850 eV per atom, from double hcp La (space group P6_3/mmc) and trigonal Te (space group P3_121).", "Magnetism: no moments.", "This is the lowest state found from two collinear starts. On the structure relaxed from parallel spins, rougher runs with fewer k-points give the states these energies in meV per La: parallel, −1.0; no moments, 0. With each relaxed and with the full k-points, none of them keeps its moments.", "Band gap (r²SCAN): none, so it is a metal. The density of states at the Fermi level, averaged over about 0.1 eV, is 0.89 per eV per atom."]}, "run_times": {"this_calculation": ["ABINIT, r²SCAN single point, 7 runs (14 atoms): from 3.6 min (4×4×4 k-mesh, light settings) to 19 min (5×5×5 k-mesh, spin-polarised) on 16 vCPUs, summing to 60 min.", "The learned potential PET-OMat, finite-difference Hessian to precondition DFT's relaxation, 2 runs (14 atoms): 9 s each on 4 vCPUs (Intel Xeon).", "ABINIT, r²SCAN relaxation, 2 runs (14 atoms): 8.7 min (3×3×3 k-mesh, 4 steps) and 14 min (4×4×4 k-mesh, 3 steps) on 16 vCPUs (AMD EPYC).", "ABINIT, r²SCAN single point with band energies (14 atoms, 5×5×5 k-mesh, bands at 32 k-points): 44 min on 16 vCPUs (Intel Xeon).", "Together these used 34 vCPU-hours."]}}